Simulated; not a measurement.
{"formula": "Ni4O(PO4)2", "space_group": "P2_1/c", "property": "effective masses", "method": {"name": "r²SCAN+U without spin–orbit coupling or phonons, as the bare bands' conductivity masses, averaged over each edge's carriers at 300 K", "program": "The DFT code and BoltzTraP2 26.3.1"}, "notes": ["A carrier's mass is the harmonic mean over directions.", "The distance to the next band is the least at one k-point, among the states within 0.1 eV of the edge.", "A density-of-states mass is that of one band with both spins which would hold as many carriers.", "The moments are held in their order, which a real crystal may have lost at 300 K. Another order, even of nearly the same energy, can halve or double a heavy mass.", "Values are capped at 50 mₑ. A heavier mass is only rough, and the interpolation's noise can make it far too light.", "These masses can depend strongly on the U, and with the same U two codes differed by a quarter in one of our tests. Real carriers in such a crystal may hop as small polarons, which are left out.", "Coordinates of k are in the reciprocal axes of the conventional cell.", "The remaining notes are on the crystal's structure and ground state.", "In our tests on oxides of divalent Mn or Ni, the gap in r²SCAN with a U was mostly too narrow, by up to 1.8 eV.", "r²SCAN+U can choose the wrong magnetic order, or give one to a crystal that really has none."], "caution": "Some of these results are doubtful; see the notes after them.", "structure": {"cell": {"a": 6.451, "b": 11.007, "c": 9.197, "beta": 106.3}, "sites": [["Ni", "4e", 0.0476, 0.1331, 0.3174], ["Ni", "4e", 0.2692, 0.1209, 0.7518], ["Ni", "4e", 0.3182, 0.6001, 0.4614], ["Ni", "4e", 0.4368, 0.5903, 0.115], ["P", "4e", 0.2081, 0.1711, 0.0776], ["P", "4e", 0.2565, 0.6315, 0.8148], ["O", "4e", 0.0065, 0.103, 0.086], ["O", "4e", 0.0304, 0.6759, 0.7323], ["O", "4e", 0.1694, 0.1962, 0.526], ["O", "4e", 0.2432, 0.5597, 0.234], ["O", "4e", 0.2576, 0.5096, 0.9034], ["O", "4e", 0.3382, 0.1895, 0.248], ["O", "4e", 0.3384, 0.0951, 0.9902], ["O", "4e", 0.3643, 0.718, 0.9472], ["O", "4e", 0.3931, 0.6111, 0.7038]], "relaxed_in": "r²SCAN+U (U = 2.4 eV on Ni)", "starting_structure": "a calculated one from the Materials Project"}, "values": {"electron_mass_mₑ": "over 50", "electron_masses_by_direction_mₑ": {"at 5° from the normal to the bc plane": "over 50", "at 5° from c": "over 50", "along b": "over 50"}, "electron_density_of_states_mass_mₑ": 23, "effective_density_of_conduction_states_at_300_K_per_cm3": 2.8e+21, "conduction_bottom_at": "near k = (0.37, 0, −0.3)", "distance_to_the_next_conduction_band_of_its_spin_eV": 0.0, "distance_to_the_conduction_bottom_of_the_other_spin_eV": 0.37, "hole_mass_mₑ": 7.2, "hole_masses_by_direction_mₑ": {"at 4° from c": 3.9, "along b": 9.7, "at 4° from the normal to the bc plane": 16}, "hole_density_of_states_mass_mₑ": 4.6, "effective_density_of_valence_states_at_300_K_per_cm3": 2.5e+20, "valence_top_at": "Γ", "distance_to_the_next_valence_band_of_its_spin_eV": 0.0, "distance_to_the_valence_top_of_the_other_spin_eV": 0.11}, "ground_state": {"method": "r²SCAN+U", "program": "dft", "energy_above_hull_meV_per_atom": 38, "magnetic_order": "ferrimagnetic", "kind_of_order_is_decided_in_this_method": false}, "notes_on_the_results": {"notes": ["Electrons, whose edge lies at a point near k = (0.37, 0, −0.3): 220 mₑ at 5° from the normal to the bc plane, 390 at 5° from c and 630 along b, with a harmonic mean of 340. Their density-of-states mass, that of one band with both spins which would hold as many carriers as all their valleys do, is 23.3 mₑ. At the edge's own wavevector, the next band of its spin lies 0.02 eV higher. Among the states within 0.1 eV of the edge, that vertical distance falls to zero. The other spin's edge lies about 0.37 eV higher.", "The remaining notes are on the crystal's structure and ground state.", "The magnetic order is undecided, since the lowest states are too close to rank with confidence.", "The gap depends on the order: in r²SCAN+U and on the same k-points, another state, with opposed spins and no net moment, has a gap that is 0.12 eV wider."], "on_the_method": {"known_error": "We have no test on magnets or on bands as narrow as its electrons' and holes', whose masses depend strongly on the functional and the U, and whose real carriers often hop as small polarons."}}, "run_times": {"this_property": ["r²SCAN+U single point with band energies, 11 runs (60 atoms, 72 k-points, spin-polarised): from 52 s (bands at 32 k-points) to 6.5 min (bands at 108 k-points) on 16 vCPUs, summing to 44 min.", "BoltzTraP2, band interpolation and Boltzmann transport (60 atoms, 23 bands, 221 irreducible k-points): 8 s on 4 vCPUs (AMD EPYC).", "Together these used 12 vCPU-hours."]}}